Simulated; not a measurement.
{"formula": "Sr3Co(CN)3", "space_group": "P6_3/m", "property": "point defect", "of": {"defect": "interstitial H"}, "method": {"name": "HSE06 supercell at one k-point, with the atoms held where r²SCAN left them after a search in PBEsol, and corrected for its size", "program": "VASP 6.6.1, with our DFT code for the band gap and the permittivities, and pydefect 0.10.1 for the correction", "known_error": "Hydrogen's levels were 0.09 eV from measured ones on average in eight semiconductors."}, "notes": ["Charges from +1 to −1 were calculated, in a supercell of 60 atoms whose images lie 10.2 Å apart. There, at one mean-value k-point, away from Γ, VASP relaxed eleven defect structures with PBEsol, and then, with r²SCAN, the best at each charge that the defect held. A relaxation stops, often at its first step in the second functional, once it is predicted to gain under 4 meV more in the first or 8 meV in the second, and that gain is counted. One that runs out of steps may have up to 50 meV left. The size correction (after Kumagai and Oba) uses a static permittivity of 10.2 to 12.8 by axis.", "Only its likeliest places were calculated, so a lower one may have been missed. Only the nearest neighbours are listed, so longer bonds may be left out.", "HSE06 may make the gap of a non-magnetic compound of Co far too wide, as it does pyrite's by over 1 eV, so levels may lie nearer one edge or both than is given.", "The remaining notes are on the crystal's structure and ground state.", "The gap in r²SCAN is typically 20 to 30% too narrow, by our tests."], "caution": "Some of these results are doubtful; see the notes after them.", "structure": {"cell": {"a": 8.68, "c": 5.389}, "sites": [["Sr", "6h", 0.372, 0.0655, 0.25], ["Co", "2c", "1/3", "2/3", 0.25], ["C", "6h", 0.1492, 0.6957, 0.25], ["N", "6h", 0.0236, 0.7248, 0.25]], "relaxed_in": "r²SCAN", "starting_structure": "a calculated one from the Materials Project"}, "values": {"host_band_gap_eV": 1.69, "stable_charges": null, "transition_levels": [{"charges": "+1/-1", "above_valence_band_eV": null, "below_conduction_band_eV": null}]}, "ground_state": {"method": "r²SCAN", "program": "our DFT code", "energy_above_hull_meV_per_atom": 0, "magnetic_order": "none"}, "notes_on_the_results": {"notes": ["VASP then ran HSE06 on two of the defect's structures and on the perfect cell, with the atoms held. Those are the states that were stable in r²SCAN or might become so, and the hybrid hasn't tested any other charge. The valence-band top is the perfect cell's highest level, moved by r²SCAN's step from its k-point to the true top, and the gap of 1.7 eV is HSE06's by our DFT code.", "As the Fermi level rises through the gap, the defect's charge seems to go from +1 to −1. (+1/−1) isn't settled: at a charge of 0, the search for a trapped electron found only one that has at most a quarter of its orbital on any one atom, and whose depth this method can't give. Whatever that state's energy, the charges +1 and −1 cross 1.16 eV above the valence-band top and 0.52 eV below the conduction-band bottom, so the donor level is at least that deep. The charge of −1 may not be stable at all, since the state at a charge of 0 may lie lower.", "Counting from the valence-band top, the study from r²SCAN's energies, in the same gap, has (+1/−1) unsettled at 1.11 eV.", "At a charge of +1, it has 1 Co at 1.58 Å. At a charge of −1, it has 6 Sr at 2.96 to 3.22 Å and 6 N at 2.98 to 3.12 Å."]}, "run_times": {"this_property": ["Our DFT code, r²SCAN single point (20 atoms, 45 k-points): 8 s on 4 vCPUs (Intel Xeon 6975P-C).", "Our DFT code, HSE06 single point with band energies (20 atoms, 45 k-points, bands at 1 k-point): 74 s on 16 vCPUs (AMD EPYC).", "Our DFT code, r²SCAN single point with band energies (20 atoms, 96 k-points, bands at 4 k-points): 18 s on 4 vCPUs (AMD EPYC).", "Our DFT code, r²SCAN DFPT Γ-point phonons, permittivity and Born charges with their ground state (20 atoms, 45 k-points, further k-points of its own for the field's response): 50 s on 16 vCPUs (AMD EPYC).", "pydefect, finite-size charge corrections, 22 runs: 1 to 5 s each on 4 vCPUs, summing to 59 s.", "Its runs, timed or not, include those on the perfect crystal, and the semilocal search for the defect's structures."]}}